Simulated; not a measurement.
{"formula": "Mg8In3Sn2", "space_group": "Cmmm", "property": "plasma frequency and Fermi velocity", "method": {"name": "r²SCAN", "program": "The DFT code and BoltzTraP2 26.3.1", "known_error": "In our tests on 28 metals, its plasma frequencies missed the measured ones by 13% in the median and were mostly too high, most of all in the magnets Fe and FeSn, at 1.7 and 2.6 times the measured."}, "notes": ["BoltzTraP2 interpolated the bands from 2000 irreducible k-points. The sums over the Fermi surface are at 300 K, without spin–orbit coupling. The plasma frequency is Drude's, unscreened. All electrons are taken to have one mean free path λ, which isn't calculated. Correlations that make electrons heavier are left out."], "values": {"plasma_frequency_eV": 2.82, "rms_fermi_velocity_1e5_m_per_s": 5.53, "resistivity_times_mean_free_path_1e-16_ohm_m2": 37.4, "lowest_plasma_frequency_eV": 1.76, "highest_plasma_frequency_eV": 3.5, "resistivity_times_mean_free_path_along_best_axis_1e-16_ohm_m2": 26.0, "resistivity_times_mean_free_path_along_worst_axis_1e-16_ohm_m2": 77.7}, "structure": {"cell": {"a": 9.685, "b": 14.138, "c": 4.77}, "sites": [["Mg", "4i", 0, 0.1199, 0], ["Mg", "4i", 0, 0.3642, 0], ["Mg", "8q", 0.2459, 0.1289, 0.5], ["In", "2c", 0.5, 0, 0.5], ["In", "4g", 0.2511, 0, 0], ["Sn", "4j", 0, 0.2456, 0.5]], "relaxed_in": "r²SCAN", "starting_structure": "a calculated one from the Alexandria database"}, "ground_state": {"method": "r²SCAN", "program": "dft", "energy_above_hull_meV_per_atom": 64, "magnetic_order": "none"}, "notes_on_the_results": {"notes": ["The plasma frequency is 3.50 eV along c, 2.91 along a and 1.76 along b, with a root mean square of 2.82. On their own k-mesh, these sums have 0.25 states per eV and atom at the Fermi level.", "The resistivity times λ is 26.0 × 10⁻¹⁶ Ω m² along c, 34.4 along a and 77.7 along b, with a harmonic mean of 37.4."]}, "run_times": {"this_property": ["r²SCAN single point with band energies, 9 runs (13 atoms, 128 k-points): from 8 s (bands at 48 k-points) to 72 s (bands at 2,000 k-points) on 16 vCPUs (AMD EPYC), summing to 3.6 min.", "BoltzTraP2, band interpolation and Boltzmann transport, 5 runs (13 atoms, 8 bands): from 5 s (48 irreducible k-points) to 24 s (2,000 irreducible k-points) on 4 vCPUs (AMD EPYC), summing to 52 s.", "Together these used 61 vCPU-minutes."]}}